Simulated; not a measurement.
{"formula": "NaBiSe2", "space_group": "R-3m", "property": "spin–orbit splittings at the band edges", "method": {"name": "r²SCAN with spin–orbit coupling", "program": "dft", "known_error": "In our tests on 11 semiconductors with no atom heavier than tellurium, r²SCAN's split-off energies were typically 5% under the measured ones (in Carrier and Wei, arXiv:cond-mat/0403409), while its gaps are usually too narrow, and its spin splittings have had only one test against measurement (Sakano et al., arXiv:1205.3005)."}, "notes": ["The bands, and so the gap, were made self-consistent with spin–orbit coupling, with no atom moved.", "The crystal has an inversion, which with time reversal keeps every level twofold, so no band's spins are split.", "Coordinates of k are in the reciprocal axes of the conventional cell.", "The remaining notes are on the crystal's structure and ground state.", "Without spin–orbit coupling, the gap in r²SCAN+rVV10 of a compound of Pb, Bi or Po can be far wider than the real one, as it is in PbTe and Bi₂Te₃.", "With spin–orbit coupling a gap in r²SCAN+rVV10 is usually too narrow, so it needn't be nearer the real one than the gap without."], "caution": "The crystal's structure or ground state is in some doubt; see the notes after the results.", "structure": {"cell": {"a": 4.177, "c": 20.964}, "sites": [["Na", "3a", 0, 0, 0], ["Bi", "3b", 0, 0, 0.5], ["Se", "6c", 0, 0, 0.2475]], "relaxed_in": "r²SCAN+rVV10", "starting_structure": "a calculated one from the Materials Project"}, "values": {"r²SCAN_gap_without_the_coupling_eV": 1.48, "r²SCAN_gap_with_the_coupling_eV": 0.9, "valence_top_at": "near k = (0.07, 0.06, 1.49)", "conduction_bottom_at": "zone-boundary point k = (0, 0, 1.5)", "valence_spin_splitting_meV": 0, "valence_spin_splitting_coefficient_α_eV_Å": 0, "conduction_spin_splitting_meV": 0, "conduction_spin_splitting_coefficient_α_eV_Å": 0}, "ground_state": {"method": "r²SCAN+rVV10", "program": "dft", "energy_above_hull_meV_per_atom": 0, "magnetic_order": "none"}, "notes_on_the_results": {"notes": ["Without the coupling, the conduction edge at the zone-boundary point k = (0, 0, 1.5) has three levels within 1.29 eV. With it, the second pair of levels there lies 1.68 eV higher than the first, and the third 2.53 eV higher. The closest fit to one threefold level has a split-off energy of 1.77 eV. That doesn't count as a value, since levels so far apart may be unrelated, and fit by chance.", "Without the coupling, the valence edge isn't a threefold level that lies clear of the other bands, so it gets no split-off energy.", "The remaining notes are on the crystal's structure and ground state.", "Learned potentials relaxed some other structures of this formula and put them higher, and DFT didn't calculate them, so one may still be lower."]}, "run_times": {"this_property": ["r²SCAN single point, 2 runs (4 atoms): 4 s (108 k-points) and 7 s (392 k-points) on 4 vCPUs (AMD EPYC).", "r²SCAN single point with band energies, 3 runs (4 atoms, 108 k-points): from 3 s (bands at 30 k-points) to 5 s (bands at 23 k-points) on 4 vCPUs (AMD EPYC), summing to 12 s.", "r²SCAN+SOC single point with band energies (4 atoms, 108 k-points, with a search for the band edges over many further k-points): 4 s on 16 vCPUs (AMD EPYC).", "Together these used 2.6 vCPU-minutes."]}}